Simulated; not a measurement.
{"title": "Diffusion of Sb through Ti₂AlC, by Al vacancies", "series": ["Guests in Ti₂AlC, on the Al site", "Sb in conducting carbides, on a metal's site"], "method": "Plane-wave PAW DFT in our DFT code, in a neutral periodic cell of the ideal crystal, of fixed size, at 0 K, with no zero-point energy or spin–orbit coupling. The learned potential PET-OMat-S 1.0 proposed starting structures, and gives none of the values. r²SCAN relaxed them with quicker settings: a 2×2×2 k-mesh, a smearing of 0.2 eV, coarser grids, larger cores for a host's late metals, and plane waves that fade out around 390 eV. r²SCAN's energies are single points at those structures, on a 6×6×5 mesh (interpolated from a coarser one) with that cutoff at 390 eV and a search for lower electronic and magnetic states, and are extrapolated from a smearing of 0.1 eV to none. PBEsol, RPBE and optB86b-vdW gave single points on the coarse mesh, with spin only where r²SCAN has moments and with those structures stretched to each one's own lattice, and take r²SCAN's correction for the mesh.", "search": "The potential found 8 forms and tried 34 paths between them. r²SCAN then made 5 relaxations, screened the saddles that could matter by single points, and made 4 climbing-image elastic bands, from bent starts. No saddle's vibrations were calculated. The search allows one vacancy, within 6.1 Å of the guest, and at most one host atom on a wrong site, so it leaves out clusters of vacancies. This is diffusion through the perfect lattice, while in a real film grain boundaries are often much faster.", "definitions": "The migration barrier is the highest saddle of the lowest path found on which the guest can travel without end, over the defect's lowest form. The pair has to travel as a whole, so the vacancy must also get round the guest, or leave it and come back. A binding energy is positive where the two attract. The activation energies are the highest saddle over the lone guest on its site, with and without the cost of making the vacancy, and hold at low temperature while few guests are paired. But where a vacancy costs less than the binding energy, most guests on these sites are paired in equilibrium, so the one with equilibrium vacancies counts from the pair, and equals the migration barrier. Clusters aren't allowed for. A guest that prefers another sort of site has to pay that difference too. A removed host atom joins its own pure element (hexagonal close-packed Ti; face-centred cubic Al; diamond), so energies for different sites aren't for one equilibrium. A relaxation volume is by how much the defect would swell the crystal at a fixed shape (which the bulk modulus also assumes), and directions are on the conventional cell's three axes.", "known_errors": "Against measurements, the main method's activation energies with equilibrium vacancies, taken at a pure element's chemical potential or midway between the two and not at these records' narrower limits, were 51% off on average (2.25 eV, and at worst 101% too high, for Mo in MoSi₂) for 10 cases in TiC, ZrC, NbC, NiAl, MoSi₂, TiSi₂, CoSi₂ and TiN, and 9 were too high. That misses our mark for the values. The other functionals erred alike. The cell's size and the search's limits explain a part. The rest, which wasn't tested, is probably that real samples are off stoichiometry, and diffuse by clusters of defects or along boundaries. So diffusion in a real film may be many decades faster. The barrier wasn't checked apart from the other terms. In tests, a final mesh 1.6 times as dense moved 9 barriers by 0.01 eV on average (0.4% of their size, and 0.03 eV at most), and 21 vacancies' formation energies by 0.03 eV on average (1.4% of their size, and 0.13 eV at most). Cells of twice the size moved 14 barriers by 0.09 eV on average (3.0% of their size, and 0.39 eV at most), and 12 vacancies' formation energies by 0.07 eV on average (2.3% of their size, and 0.29 eV at most). VASP in our DFT code's place moved 7 barriers by 0.01 eV on average (0.3% of their size, and 0.02 eV at most), and 4 vacancies' formation energies by 0.01 eV on average (0.3% of their size, and 0.02 eV at most). The search can miss a lower path or form. Of 53 routes that a test searched again, twice as hard and with other potentials, 4 ended with a saddle or a resting form over 0.1 eV lower, and 2 with one that much higher, by up to 23% of the barrier. Binding energies are less sure in proportion. The denser mesh moved 7 of them by 0.03 eV on average (9% of their size, and 0.06 eV at most), and the larger cells moved 10 by 0.04 eV (10%, and 0.14 eV at most).", "host": {"name": "Ti₂AlC", "structure": "layered MAX phase", "space_group": "P6_3/mmc (194)", "r²SCAN lattice constants, Å": [3.055, 3.055, 13.717], "r²SCAN bulk modulus, GPa": 147, "supercell": "128 sites, at least 12.22 Å from their images", "formation energy, eV per atom": {"r²SCAN": -0.83, "PBEsol": -0.77, "RPBE": -0.74, "optB86b-vdW": -0.77}, "r²SCAN mean Bader charges, e": {"Ti": 1.45, "Al": -0.82, "C": -2.07}}, "values": {"migration barrier, eV": {"r²SCAN": 0.93, "PBEsol": 0.9, "RPBE": 0.85, "optB86b-vdW": 0.84}, "vacancy's formation energy, eV": {"against pure Al": {"r²SCAN": 3.05, "PBEsol": 3.01, "RPBE": 2.76, "optB86b-vdW": 3.0}}, "activation energy with equilibrium vacancies, eV": {"against pure Al": {"r²SCAN": 3.7, "PBEsol": 3.71, "RPBE": 3.4, "optB86b-vdW": 3.63}}, "binding energy of the lowest pair, eV": {"r²SCAN": 0.28, "PBEsol": 0.21, "RPBE": 0.21, "optB86b-vdW": 0.21}, "activation energy at a fixed concentration of vacancies, eV": {"r²SCAN": 0.65, "PBEsol": 0.69, "RPBE": 0.64, "optB86b-vdW": 0.63}, "r²SCAN binding energy of a pair 5.29 Å apart, partly with the quicker settings, eV": 0.01, "the path's highest hop that moves the guest": {"in which": "the guest moves 2.89 Å", "its top over the lowest pair, eV": {"r²SCAN": 0.75, "PBEsol": 0.82, "RPBE": 0.74, "optB86b-vdW": 0.77}}, "directions": "That barrier is for travel within the (0 0 1) plane or any equivalent. No way in all three dimensions was established. A vacancy that goes further than 6.1 Å from the guest wasn't tried, and might open more directions at that barrier.", "agreement": "r²SCAN, PBEsol, RPBE and optB86b-vdW put the migration barrier from 0.84 to 0.93 eV, a spread of 10% of r²SCAN's value."}, "rates": {"about": "Each is log₁₀ of a rate in s⁻¹, as ν exp(−E/kT) with that functional's energy. ν is 3.9 THz, the frequency in a sine-shaped well of the limiting hop's r²SCAN height, length and mass. That leaves out the entropy and the number of equivalent hops, which can add two or more decades, and an error of 0.1 eV is 0.75 decades at 400 °C.", "one pair's passages over the highest saddle": {"100 °C": {"r²SCAN": -0.0, "PBEsol": 0.4, "RPBE": 1.1, "optB86b-vdW": 1.2}, "400 °C": {"r²SCAN": 5.6, "PBEsol": 5.9, "RPBE": 6.2, "optB86b-vdW": 6.3}, "800 °C": {"r²SCAN": 8.2, "PBEsol": 8.4, "RPBE": 8.6, "optB86b-vdW": 8.6}}}, "the lowest form, in r²SCAN": {"form": "The guest is on a site of Al, 0.08 Å from its centre. Empty site: Al (3.0 Å from the guest).", "guest's nearest atoms' distances, Å": {"Ti": [2.84, 2.84, 2.9, 2.9, 2.93, 2.93], "Al": [3.15, 3.19, 3.2, 3.23, 3.27]}, "guest's Bader charge, e": -1.43, "guest's Bader volume, Å³": 32.3, "guest's moment, μB": 0.0, "relaxation volume, Å³": 2.6, "atoms around the guest (x y z from it, Å)": "Ti 1.51 -0.78 -2.27; Ti 1.51 -0.79 2.27; Ti -1.60 -0.83 2.26; Ti -1.61 -0.83 -2.26; Ti -0.06 1.86 2.26; Ti -0.06 1.86 -2.26; Al 3.15 0.12 0.00; Al -1.65 -2.73 0.00; Al 1.55 2.80 0.00; Al -3.22 0.10 0.00; Al -1.67 2.81 0.00"}, "the highest saddle, in r²SCAN": {"on a hop in which": "an atom of Al moves 3.29 Å", "that atom's nearest atoms' distances, Å": {"Al": [2.54], "Ti": [2.7, 2.71, 3.01, 3.02, 3.02, 3.02], "Sb": [2.98]}, "guest's nearest atoms' distances, Å": {"Ti": [2.87, 2.87, 2.93, 2.93, 2.93, 2.93], "Al": [2.98, 3.21, 3.21, 3.29, 3.29]}, "guest's moment, μB": 0.03, "relaxation volume, Å³": 4.4, "atoms around the guest (x y z from it, Å)": "Ti 1.43 -0.82 2.36; Ti 1.43 -0.82 -2.35; Ti -1.65 -0.83 2.27; Ti -1.65 -0.83 -2.27; Ti -0.10 1.85 2.27; Ti -0.10 1.85 -2.27; Al 2.58 -1.49 0.00; Al 1.51 2.83 0.00; Al -1.69 -2.72 0.00; Al -3.29 0.10 0.00; Al -1.72 2.80 0.00"}, "path": {"about": "Energies here are r²SCAN's with the quicker settings, over form A, which is the lowest with the final ones. These hops can be repeated without end, and each round advances the guest by 2.65 Å along [2 1 0] on average.", "forms": {"A": {"energy, eV": 0.0, "form": "The guest is on a site of Al, 0.08 Å from its centre. Empty site: Al (3.0 Å from the guest)."}, "B": {"energy, eV": 0.27, "form": "The guest is on a site of Al, 0.01 Å from its centre. Empty site: Al (5.3 Å from the guest)."}}, "hops": [{"from": "A", "to": "B", "in which": "an atom of Al moves 2.97 Å", "top, eV": 0.84}, {"from": "B", "to": "A", "in which": "an atom of Al moves 2.97 Å", "top, eV": 0.84}, {"from": "A", "to": "A", "in which": "the guest moves 2.89 Å", "top, eV": 0.72}, {"from": "A", "to": "A", "in which": "an atom of Al moves 3.29 Å", "top, eV": 0.91}]}, "run_times": ["r²SCAN relaxation of the perfect supercell, in our DFT code (128 atoms): 74 s on 16 vCPUs (AMD EPYC).", "r²SCAN single points at the full cutoff, on the fine mesh with a search for lower electronic states, and on the coarse mesh, in our DFT code, 2 runs (127 to 128 atoms): 352 to 357 s each on 32 vCPUs (AMD EPYC).", "single points in PBEsol, RPBE, optB86b-vdW, in our DFT code, 2 runs (127 to 128 atoms): 167 to 175 s each on 8 vCPUs (AMD EPYC).", "relaxations of a reference crystal or molecule in each functional, in our DFT code, 10 runs (1 to 8 atoms): 4 to 56 s each on 8 vCPUs (AMD EPYC, Intel Xeon).", "a search for forms and paths with the learned potential PET-OMat-S 1.0, which only proposes structures (127 atoms): 514 s on 8 vCPUs (AMD EPYC).", "a stretch of the search for the lowest path, which is many r²SCAN relaxations and elastic bands, in our DFT code (127 atoms): 70 s on one H100.", "r²SCAN single points at the full cutoff, on the fine mesh with a search for lower electronic states, and on the coarse mesh, in our DFT code, 6 runs (127 to 128 atoms): 30 to 96 s each on one H100.", "single points in PBEsol, RPBE, optB86b-vdW, in our DFT code, 2 runs (127 to 128 atoms): 13 to 158 s each on one H100.", "a search for single sites' forms with the learned potential PET-OMat-S 1.0, which only proposes structures, 2 runs (127 to 128 atoms): 65 to 171 s each on 4 vCPUs (Intel Xeon).", "r²SCAN relaxations of one site, in our DFT code, 2 runs (127 to 128 atoms): 92 to 98 s each on 8 vCPUs (AMD EPYC, AMD EPYC 9755)."]}